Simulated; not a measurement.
{"formula": "RuB", "space_group": "P-6m2", "property": "phonon spectrum", "method": {"name": "harmonic phonons by finite displacements in r²SCAN", "program": "The DFT code for the forces and phonopy 4.13 for the interpolation, with our own scripts for the force constants and sums", "known_error": "In our tests on crystals that r²SCAN makes metals without moments, the entropy at 298 K was typically 2% from the measured one and at worst 13% too low (13 crystals), the highest optical frequency at Γ, without any longitudinal shift, typically 4% and at worst 14% (14), and the zone's boundary wasn't tested."}, "notes": ["The force constants are from frozen waves at 12 distinct wavevectors, on a superlattice that is at least 11 Å across.", "The electrons are smeared by 0.15 eV, which weakens any anomaly that comes from the Fermi surface.", "The sums over the modes are given whether or not the crystal survives to each temperature, and leave out anharmonicity, thermal expansion and the electrons' part.", "The k-points can move a metal's low modes far: in our tests a denser mesh raised one by half in one metal, and made a large imaginary one real in another.", "An instability that the Fermi surface causes between the calculated wavevectors could be missed, as could a weak one to a uniform strain.", "The Debye temperature is that of a Debye spectrum with the same mean frequency, and can lie far from the usual one, which rests on the sound waves.", "The dispersion's lines are in the reciprocal axes of the conventional cell, and run from Γ up to the wave that doubles the primitive cell. A point with * is interpolated, which is least sure for the lowest branches, and can make a real mode imaginary."], "structure": {"cell": {"a": 2.857, "c": 2.845}, "sites": [["Ru", "1a", 0, 0, 0], ["B", "1d", "1/3", "2/3", 0.5]], "relaxed_in": "r²SCAN", "starting_structure": "a calculated one from the Materials Cloud three-dimensional crystals database, as copied in the data set Massive Atomic Diversity"}, "values": {"has_imaginary_modes": false, "highest_frequency_cm-1": 718, "optical_frequencies_at_gamma_cm-1": [533, 544, 544], "frequencies_at_zone_boundary_cm-1": {"M": [167, 180, 296, 495, 551, 683], "A": [188, 188, 320, 434, 434, 718], "L": [240, 279, 295, 517, 517, 611]}, "dispersion_cm-1": {"(ζ, 0, 0)": {"ζ = 0": [0, 0, 0, 533, 544, 544], "ζ = 1/8*": [68, 71, 124, 530, 536, 575], "ζ = 1/4": [125, 131, 219, 519, 530, 634], "ζ = 3/8*": [158, 169, 277, 502, 542, 672], "ζ = 1/2": [167, 180, 296, 495, 551, 683]}, "(ζ, ζ, 0)": {"ζ = 0": [0, 0, 0, 533, 544, 544], "ζ = 1/6*": [146, 154, 233, 518, 531, 640], "ζ = 1/4": [181, 206, 271, 493, 542, 662], "ζ = 1/3*": [189, 230, 271, 475, 545, 664], "ζ = 1/2": [167, 180, 296, 495, 551, 683]}, "(0, 0, ζ)": {"ζ = 0": [0, 0, 0, 533, 544, 544], "ζ = 1/8*": [63, 63, 127, 530, 530, 574], "ζ = 1/4": [122, 122, 230, 493, 493, 651], "ζ = 3/8*": [169, 169, 297, 453, 453, 703], "ζ = 1/2": [188, 188, 320, 434, 434, 718]}}, "density_of_states": {"bin_width_cm-1": 40, "percent_of_modes": [0, 0, 1, 3, 9, 12, 14, 9, 0, 0, 0, 3, 18, 13, 2, 9, 5, 1]}, "mean_frequency_cm-1": 390, "mean_frequency_by_element_cm-1": {"Ru": 242, "B": 538}, "debye_temperature_of_the_mean_frequency_K": 748, "widest_gap_cm-1": 114, "branch_groups": [{"branches": 3, "range_cm-1": [0, 320], "kinetic_energy_percent": {"Ru": 96}}, {"branches": 3, "range_cm-1": [434, 718], "kinetic_energy_percent": {"B": 96}}], "zero_point_energy_meV_per_atom": 72.5, "vibrational_free_energy_meV_per_atom": {"50 K": 72, "100 K": 72, "200 K": 66, "298 K": 53, "600 K": -22, "1000 K": -175}, "vibrational_entropy_J_per_K_mol_atoms": {"50 K": 0.4, "100 K": 2.6, "200 K": 9.3, "298 K": 15.8, "600 K": 30.5, "1000 K": 42.6}, "isochoric_heat_capacity_J_per_K_mol_atoms": {"50 K": 1.2, "100 K": 5.9, "200 K": 13.9, "298 K": 18.4, "600 K": 22.9, "1000 K": 24.2}, "isochoric_specific_heat_at_298_K_J_per_g_K": 0.329, "mean_on_site_force_constant_N_per_m": {"Ru": 389, "B": 190}, "rms_displacement_along_one_axis_at_298_K_Å": {"Ru": 0.044, "B": 0.066}, "rms_displacement_along_one_axis_at_0_K_Å": {"Ru": 0.028, "B": 0.056}, "rms_displacement_by_axis_at_298_K_Å": {"Ru": {"c": 0.042, "perpendicular to c": 0.045}, "B": {"c": 0.062, "perpendicular to c": 0.067}}}, "ground_state": {"method": "r²SCAN", "program": "dft", "energy_above_hull_meV_per_atom": 0, "magnetic_order": "none"}, "notes_on_the_results": {"notes": ["The zone's boundary is listed only where a wave doubles the cell. The softest mode there has 89% of its kinetic energy on Ru and 11% on B, and moves the atoms mostly perpendicular to c."]}, "run_times": {"this_property": ["r²SCAN single point (2 atoms, 24×24×24 k-mesh): 13 s on 4 vCPUs (Intel Xeon).", "r²SCAN single point, 27 runs: from 15 s (2 atoms, 24×24×24 k-mesh) to 89 s (8 atoms, 3,456 k-points) on 16 vCPUs, summing to 20 min.", "phonopy, phonon spectrum and thermal properties from given force constants (2 atoms): 2 s on 4 vCPUs (Intel Xeon).", "phonopy, phonon density of states from given force constants (2 atoms): 2 s on 4 vCPUs (Intel Xeon).", "phonopy, phonon dispersion from given force constants (2 atoms): 2 s on 4 vCPUs (Intel Xeon).", "Together these used 5.2 vCPU-hours."]}}